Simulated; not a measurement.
{"formula": "SiO2", "space_group": "P3_221", "property": "point defect", "of": {"defect": "Se on O's site"}, "method": {"name": "r²SCAN supercell at one k-point, searched from several starting structures in PBEsol, corrected for its size, and set against HSE06's band edges", "program": "VASP 6.6.1, with our DFT code for the band edges and the permittivity, and pydefect 0.10.1 for the correction", "known_error": "This sort of defect wasn't checked systematically, but donors' levels deeper than 0.1 eV were 0.4 eV from measured ones on average, and anion vacancies' 0.6 eV; formation energies were 0.5 eV off for Schottky and Frenkel pairs, nearly all in halides, and a like calculation of neutral oxygen vacancies was 0.8 eV off."}, "notes": ["Charges from +2 to −2 were calculated, in a supercell of 72 atoms whose images lie 9.8 Å apart. There, at one mean-value k-point, away from Γ, VASP relaxed 21 defect structures with PBEsol, and then, with r²SCAN, the best at each charge that the defect held. A relaxation stops, often at its first step in the second functional, once it is predicted to gain under 4 meV more in the first or 8 meV in the second, and that gain is counted. One that runs out of steps may have up to 50 meV left. The size correction (after Kumagai and Oba) uses a static permittivity of 4.4 to 4.6 by axis.", "An electron that might trap itself beside it wasn't sought. Only the nearest neighbours are listed, so longer bonds may be left out.", "The remaining notes are on the crystal's structure and ground state.", "The gap in r²SCAN is typically 20 to 30% too narrow, by our tests."], "caution": "Some of these results are doubtful; see the notes after them.", "values": {"stable_charges": null, "transition_levels": null, "formation_energy_with_fermi_level_at_valence_band_top_eV": null, "formation_energy_with_fermi_level_in_mid_gap_eV": null}, "structure": {"cell": {"a": 4.923, "c": 5.418}, "sites": [["Si", "3a", 0.4693, 0, "2/3"], ["O", "6c", 0.1448, 0.7315, 0.5483]], "relaxed_in": "r²SCAN", "starting_structure": "a measured one from the Crystallography Open Database"}, "ground_state": {"method": "r²SCAN", "program": "our DFT code", "energy_above_hull_meV_per_atom": 0, "magnetic_order": "none"}, "notes_on_the_results": {"notes": ["The band edges are HSE06's, by our DFT code, 7.8 eV apart. Aligned by the mean electrostatic potential, HSE06's valence-band top lies 0.88 eV below r²SCAN's, and its conduction-band bottom 0.30 eV above r²SCAN's, whose gap is 6.60 eV with the supercell's settings. Unless it is said below, a deep level stays put while those edges move, so its depth changes by that edge's shift.", "The defect's levels aren't settled, since at a charge of +2 and −2 the whole cell rearranged. Started from the same rearrangement, the perfect supercell gains nothing that matters in PBEsol, so the rearrangement is the defect's own, and reaches too far for this cell.", "The study goes on without counting those runs of the defect, so none of the numbers below is settled. That leaves no calculated state at a charge of −2, though one there may be stable. It may lie far lower, so any formation energy below may be far too high, and any charge beyond those that were calculated is a guess. As the Fermi level rises through the gap, the defect's charge goes from +1 to 0. (+1/0) lies 2.23 eV above the valence-band top and 5.55 eV below the conduction-band bottom.", "At a charge of 0, it has 2 Si at 2.17 to 2.20 Å, where O had 2 Si at 1.61 Å, and lies 0.7 Å off the site. At a charge of +1, with one unpaired electron and 73% of the atoms' spin on one Se, it has 2 Si at 2.29 Å, where O had 2 Si at 1.61 Å, and lies 0.8 Å off the site.", "Formation energy, not settled: 1.56 eV with the Fermi level in mid-gap (−0.67 eV at the valence-band top and 1.56 eV at the conduction-band bottom), under the conditions of growth that favour the defect most, with chemical potentials, counted from the elements at 0 K, of 0.00 eV for Se and −3.76 eV for O, in equilibrium with solid SiSe₂ from the Materials Project. Where the energy is below zero, the defect would form until it had moved the Fermi level.", "At a charge of +1 the defect can capture an electron from the conduction-band bottom, which frees 5.55 eV. Its luminescence isn't settled, since its levels aren't, so these numbers are only for information. The atoms then move, by 1.5 amu^½ Å in mass-weighted distance, and give 0.99 eV to phonons, so the emission peaks at 4.55 eV. Of that relaxation, 0.38 eV is the correction for the cell's size, mostly for the ions' polarisation beyond it. The motion and its forces are only those within the cell. By the forces that set off that motion, the phonons' mean energy is 84 meV, and so the Huang–Rhys factor is 12. That makes the band 0.68 eV wide at half its height in the cold, and 0.71 eV at 300 K. The two states' parabolas cross 5.2 eV up, which is the classical barrier to capture without light. Any error in HSE06's gap passes into these energies.", "At a charge of +2 and −2 at least one starting structure didn't settle, or rearranged the whole cell, and is left out.", "These further numbers aren't settled. States at a charge of +2 and −2 aren't counted, since the whole cell rearranged. If they are counted, then by r²SCAN's own states, at +2, +1, 0 and −2, (+2/+1) lies 0.35 eV above the valence-band top, and (0/−2) lies 0.32 eV below the conduction-band bottom.", "No functional gave this defect settled charges or levels, so there are none to compare."]}, "run_times": {"this_property": ["Our DFT code, r²SCAN single point (9 atoms, 5×5×5 k-mesh): 3 s on 4 vCPUs (AMD EPYC).", "Our DFT code, HSE06 single point with band energies (9 atoms, 4×4×4 k-mesh, bands at 3 k-points): 11 s on 16 vCPUs (AMD EPYC).", "Our DFT code, r²SCAN single point with band energies (9 atoms, 180 k-points, bands at 4 k-points): 4 s on 4 vCPUs (AMD EPYC).", "Our DFT code, r²SCAN DFPT Γ-point phonons, permittivity and Born charges with their ground state (9 atoms, 5×5×5 k-mesh, further k-points of its own for the field's response): 11 s on 16 vCPUs (AMD EPYC).", "pydefect, finite-size charge corrections, 23 runs: 1 to 3 s each on 4 vCPUs (AMD EPYC), summing to 44 s.", "Its runs, timed or not, include those on the perfect crystal, and any on an element, but not those behind its hull of competing phases."]}}